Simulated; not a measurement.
{"formula": "CaSeO4", "space_group": "I4_1/a", "property": "Seebeck coefficient against doping and temperature", "of": {"carriers": "electrons"}, "method": {"name": "Boltzmann equation at a constant relaxation time, on r²SCAN's bands with spin–orbit coupling", "program": "The DFT code and BoltzTraP2 26.3.1", "known_error": "In our only tests with gaps over 1 eV in r²SCAN, on three oxides and TiCoSb, whose gaps reach 2.2 eV, it fell short of all 14 measured coefficients, typically by a third."}, "notes": ["BoltzTraP2 interpolated the bands from 113 k-points that symmetry leaves distinct, and misses further points near the edges by about 1 meV.", "Each mass is that of one parabolic band with as many electrons and the same conductivity or Seebeck coefficient.", "The values without an axis are for grains of all orientations side by side.", "While one sign of carrier conducts, the coefficient depends on how the relaxation time changes with energy, and not on its length. The second set of values has scattering in proportion to the density of states, which in doped crystals missed measurements by more, nearly always falling short, and sometimes had the wrong sign.", "Doping only moves the Fermi level in the static crystal's bands, which is crude at 10²¹ per cm³. Phonon drag and polarons are left out, and whether the crystal can be so doped or so heated isn't calculated.", "The remaining notes are on the crystal's structure and ground state.", "The gap in r²SCAN is typically 20 to 30% too narrow, by our tests."], "caution": "Some of these results are doubtful; see the notes after them.", "values": {"net_doping_per_cm3": [1e+18, 1e+19, 1e+20, 1e+21], "seebeck_coefficient_microvolt_per_K": {"300 K": [-418, -226, -77, null], "600 K": [-510, -314, -137, -48], "900 K": [-566, -369, -184, -73]}, "seebeck_coefficient_with_scattering_by_density_of_states_microvolt_per_K": {"300 K": [-366, -180, -47, null], "600 K": [-457, -262, -92, 13], "900 K": [-508, -311, -128, 7]}, "seebeck_coefficient_by_axis_microvolt_per_K": {"a": {"300 K": [-418, -227, -77, null], "600 K": [-510, -314, -137, -51], "900 K": [-566, -369, -184, -77]}, "c": {"300 K": [-418, -226, -76, null], "600 K": [-509, -313, -136, -41], "900 K": [-564, -367, -182, -64]}}, "conductivity_over_relaxation_time_1e18_per_ohm_m_s": {"300 K": [0.049, 0.49, 4.6, null], "600 K": [0.046, 0.46, 4.4, 30], "900 K": [0.043, 0.43, 4.1, 28]}, "conductivity_over_relaxation_time_by_axis_1e18_per_ohm_m_s": {"a": {"300 K": [0.051, 0.5, 4.7, null], "600 K": [0.048, 0.48, 4.5, 32], "900 K": [0.045, 0.45, 4.3, 29]}, "c": {"300 K": [0.045, 0.45, 4.2, null], "600 K": [0.043, 0.43, 4.0, 27], "900 K": [0.04, 0.4, 3.8, 25]}}, "fermi_level_above_the_conduction_band_bottom_eV": {"300 K": [-0.06, 0.01, 0.13, null], "600 K": [-0.18, -0.05, 0.11, 0.49], "900 K": [-0.32, -0.13, 0.08, 0.46]}, "conductivity_mass_in_electron_masses": {"300 K": [0.58, 0.58, 0.62, null], "600 K": [0.61, 0.61, 0.64, 0.94], "900 K": [0.65, 0.65, 0.69, 1.0]}, "seebeck_mass_in_electron_masses": {"300 K": [0.56, 0.56, 0.57, null], "600 K": [0.57, 0.57, 0.58, 0.8], "900 K": [0.58, 0.58, 0.6, 0.84]}, "highest_power_factor_over_relaxation_time_1e10_W_per_m_K2_s": {"300 K": 3.0, "600 K": 8.2, "900 K": 15}, "doping_at_that_power_factor_per_cm3": {"300 K": 3e+19, "600 K": 1e+20, "900 K": 1e+21}, "seebeck_coefficient_at_that_power_factor_microvolt_per_K": {"300 K": -136, "600 K": -137, "900 K": -73}, "with_a_coefficient_of_at_least_100_microvolt_per_K": {"highest_power_factor_over_relaxation_time_1e10_W_per_m_K2_s": {"900 K": 15}, "doping_at_that_power_factor_per_cm3": {"900 K": 2e+20}, "seebeck_coefficient_at_that_power_factor_microvolt_per_K": {"900 K": -135}}, "gap_of_these_bands_eV": 4.46}, "structure": {"origin_choice": 2, "cell": {"a": 5.055, "c": 11.631}, "sites": [["Ca", "4a", 0, 0.25, 0.125], ["Se", "4b", 0, 0.25, 0.625], ["O", "16f", 0.1319, 0.009, 0.7014]], "relaxed_in": "r²SCAN", "starting_structure": "a calculated one from the Materials Project"}, "ground_state": {"method": "r²SCAN", "program": "dft", "energy_above_hull_meV_per_atom": 0, "magnetic_order": "none"}, "notes_on_the_results": {"notes": ["The bands have a gap of 4.46 eV, against a gap of 4.46 eV without spin–orbit coupling.", "Within 0.3 eV of their bottom, the conduction bands have minima at Γ (one valley).", "A null Seebeck coefficient at one doping is where the Fermi level would lie over 0.5 eV beyond the gap, which wasn't calculated.", "The highest power factor is sought among the dopings of 10¹⁷ to 10²¹ per cm³ that give the coefficient the carriers' own sign, and leave the Fermi level within 0.5 eV of the gap. At 900 K it is still rising at one of those limits. At 900 K its coefficient is under 100 μV/K in size, so the carriers' own conduction of heat would leave a poor thermoelectric."]}, "run_times": {"this_property": ["r²SCAN+SOC single point with band energies, 3 runs (12 atoms, 75 k-points): from 8 s (bands at 21 k-points) to 14 s (bands at 80 k-points) on 16 vCPUs (AMD EPYC), summing to 33 s.", "BoltzTraP2, band interpolation and Boltzmann transport (12 atoms, 11 bands, 113 irreducible k-points): 7 s on 4 vCPUs (AMD EPYC).", "BoltzTraP2, band interpolation and search for valleys (12 atoms, 11 bands, 113 irreducible k-points): 3 s on 4 vCPUs (AMD EPYC).", "Together these used 9.5 vCPU-minutes."]}}